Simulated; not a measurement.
{"material": "Mo₀.₂₅W₀.₇₅Te₂ on WSSe", "family": "stacked monolayers of transition-metal dichalcogenides", "design": {"first": "WSSe", "second": "Mo0.25W0.75Te2"}, "what": "The band offsets of one monolayer on another. The barrier for an electron is the second sheet's conduction edge less the first's, and for a hole the first's valence edge less the second's. Where a sheet's two faces are of different elements, the one named last faces the other sheet. A polar sheet's free structure may be given either way up. No sheet's stability was tested. Structures are Cartesian, in Å.", "method": "Each free sheet is relaxed in r²SCAN+rVV10 within its structure type, after a rough relaxation in PBEsol. Its band edges against the vacuum are HSE06's, with r²SCAN's shift by spin–orbit coupling. A slightly strained common cell, relaxed in r²SCAN+rVV10, adds the dipole that joining makes. It stands for a twisted or incommensurate stack, on which the spacing and binding depend. The sheets' mixing of states and screening of each other are left out, as are excitons, and an alloy is one ordered cell. All is in VASP, without spin polarisation.", "check_against_measurements": {"summary": "Five measured barriers for electrons, all between dichalcogenides of Mo, W or Pt, were missed by 0.07 eV on average, and the difference between two that share a sheet by 0.13 eV, against 0.29 for predicting no change. Three are differences of excitons' energies that neglect their binding, so are probably too small (Baranowski 2017, Catanzaro 2023, Zhao 2024), one is converted from a valence offset (Li 2021, with Goryca 2019's gaps), and the only one from tunnelling spectra was missed by 0.26 eV (Zhang 2025). No polar sheet, no sheet of Zr, Hf or Pd, and no gap or binding energy was checked.", "properties": {"barrier for electrons": {"bar": "missed, with only five measured junctions and four independent changes, where it asks for six of each (their error in a change was 0.13 eV, against 0.29 for predicting none)", "least_change_taken_as_resolved": "0.3 eV"}}, "failed": {"barrier for holes": "an error in a change of 1.12 eV, against a bar of 0.35 and 1.07 for predicting no change, mostly through three doubtful measurements among nine"}}, "warnings": ["The telluride alloy is in its prismatic form. Grown crystals with over about 8% of W are distorted semimetals instead (Rhodes et al., arXiv:1610.02480)."], "caution": "Some of these results are doubtful; see the notes after them.", "first": {"name": "WSSe", "formula": "WSeS", "structure_type": "trigonal prisms, like MoS₂", "edges_against_the_facing_vacuum_eV": {"r2SCAN": {"valence": -5.272, "conduction": -3.432}, "HSE06": {"valence": -5.459, "conduction": -3.272}, "HSE06_with_spin_orbit_shift": {"valence": -5.229, "conduction": -3.325}}, "edges_in_this_cell's_zone": ["K", "K"], "gap_eV": 1.904, "least_direct_gap_eV": 1.904, "vacuum_rise_from_far_to_facing_side_eV": -0.709, "before_relaxing": {"symbols": ["S", "W", "Se"], "cell": [[3.1702, 0.0, 0.0], [-1.5851, 2.745474, 0.0], [0.0, 0.0, 17.387262]], "positions": [[0.0, 1.830316, 7.0], [0.0, 0.0, 8.583144], [0.0, 1.830316, 10.387262]]}, "relaxed": {"symbols": ["S", "W", "Se"], "cell": [[3.237731, 0.0, 0.0], [-1.618866, 2.803957, 0.0], [0.0, 0.0, 17.230382]], "positions": [[-0.0, 1.869305, 7.0], [-0.0, 0.0, 8.529773], [-0.0, 1.869305, 10.230382]]}}, "second": {"name": "Mo0.25W0.75Te2", "formula": "MoW3Te8", "structure_type": "trigonal prisms, with the metals ordered in a 2×2 cell", "edges_against_the_facing_vacuum_eV": {"r2SCAN": {"valence": -4.885, "conduction": -3.723}, "HSE06": {"valence": -5.062, "conduction": -3.582}, "HSE06_with_spin_orbit_shift": {"valence": -4.825, "conduction": -3.601}}, "edges_in_this_cell's_zone": ["K", "K"], "gap_eV": 1.223, "least_direct_gap_eV": 1.223, "vacuum_rise_from_far_to_facing_side_eV": -0.0, "before_relaxing": {"symbols": ["Te", "Mo", "Te", "Te", "W", "Te", "Te", "W", "Te", "Te", "W", "Te"], "cell": [[7.1788, 0.0, 0.0], [-3.5894, 6.217023, 0.0], [0.0, 0.0, 17.58497]], "positions": [[0.0, 2.072341, 7.0], [0.0, 0.0, 8.792485], [0.0, 2.072341, 10.58497], [-1.7947, 5.180853, 7.0], [-1.7947, 3.108512, 8.792485], [-1.7947, 5.180853, 10.58497], [3.5894, 2.072341, 7.0], [3.5894, 0.0, 8.792485], [3.5894, 2.072341, 10.58497], [1.7947, 5.180853, 7.0], [1.7947, 3.108512, 8.792485], [1.7947, 5.180853, 10.58497]]}, "relaxed": {"symbols": ["Te", "Mo", "Te", "Te", "W", "Te", "Te", "W", "Te", "Te", "W", "Te"], "cell": [[7.085691, 0.0, 0.0], [-3.542846, 6.136389, 0.0], [0.0, 0.0, 17.596653]], "positions": [[-0.0, 2.044153, 7.0], [-0.0, 0.0, 8.798326], [-0.0, 2.044153, 10.596653], [-1.772557, 5.114312, 7.0], [-1.767593, 3.070406, 8.798326], [-1.772557, 5.114312, 10.596653], [3.542846, 2.045463, 7.002985], [-0.0, 6.131966, 8.798326], [3.542846, 2.045463, 10.593668], [1.772557, 5.114312, 7.0], [1.767593, 3.070406, 8.798326], [1.772557, 5.114312, 10.596653]]}}, "alignment": "type I, with both carriers lowest in Mo₀.₂₅W₀.₇₅Te₂", "barriers_from_first_into_second_eV": {"electron": -0.295, "hole": -0.385}, "stack": {"principal_strains": [[0.0021, 0.0021], [-0.0021, -0.0021]], "spacing_A": 3.746, "rigid_binding_meV_per_A2": 17.55, "rise_of_second_sheet_by_the_dipole_eV": -0.019, "before_relaxing": {"symbols": ["S", "W", "Se", "S", "W", "Se", "S", "W", "Se", "S", "W", "Se", "S", "W", "Se", "S", "W", "Se", "S", "W", "Se", "S", "W", "Se", "S", "W", "Se", "S", "W", "Se", "S", "W", "Se", "S", "W", "Se", "S", "W", "Se", "S", "W", "Se", "S", "W", "Se", "S", "W", "Se", "S", "W", "Se", "S", "W", "Se", "S", "W", "Se", "Te", "Mo", "Te", "Te", "W", "Te", "Te", "W", "Te", "Te", "W", "Te", "Te", "Mo", "Te", "Te", "W", "Te", "Te", "W", "Te", "Te", "W", "Te", "Te", "Mo", "Te", "Te", "W", "Te", "Te", "W", "Te", "Te", "W", "Te", "Te", "Mo", "Te", "Te", "W", "Te", "Te", "W", "Te", "Te", "W", "Te"], "cell": [[14.142192, 0.0, 0.0], [-7.071095, 12.247498, 0.0], [0.0, 0.0, 24.256035]], "positions": [[9.304073, 1.074342, 7.0], [11.164889, 1.28921, 8.529773], [9.304073, 1.074342, 10.230382], [8.931911, 4.297368, 7.0], [10.792726, 4.512236, 8.529773], [8.931911, 4.297368, 10.230382], [6.32677, 2.363553, 7.0], [8.187585, 2.578421, 8.529773], [6.32677, 2.363553, 10.230382], [3.721629, 0.429737, 7.0], [5.582444, 0.644605, 8.529773], [3.721629, 0.429737, 10.230382], [5.954607, 5.586578, 7.0], [7.815422, 5.801446, 8.529773], [5.954607, 5.586578, 10.230382], [3.349466, 3.652763, 7.0], [5.210282, 3.867631, 8.529773], [3.349466, 3.652763, 10.230382], [0.744326, 1.718947, 7.0], [2.605141, 1.933815, 8.529773], [0.744326, 1.718947, 10.230382], [5.210282, 12.03263, 7.0], [0.0, 0.0, 8.529773], [5.210282, 12.03263, 10.230382], [5.582444, 8.809604, 7.0], [7.44326, 9.024472, 8.529773], [5.582444, 8.809604, 10.230382], [2.977304, 6.875789, 7.0], [4.838119, 7.090657, 8.529773], [2.977304, 6.875789, 10.230382], [0.372163, 4.941973, 7.0], [2.232978, 5.156841, 8.529773], [0.372163, 4.941973, 10.230382], [11.909214, 3.008158, 7.0], [-0.372163, 3.223026, 8.529773], [11.909214, 3.008158, 10.230382], [2.605141, 10.098814, 7.0], [4.465956, 10.313682, 8.529773], [2.605141, 10.098814, 10.230382], [0.0, 8.164999, 7.0], [1.860815, 8.379867, 8.529773], [0.0, 8.164999, 10.230382], [-2.605141, 6.231183, 7.0], [-0.744326, 6.446051, 8.529773], [-2.605141, 6.231183, 10.230382], [-0.372163, 11.388025, 7.0], [1.488652, 11.602893, 8.529773], [-0.372163, 11.388025, 10.230382], [-2.977303, 9.454209, 7.0], [-1.116488, 9.669077, 8.529773], [-2.977303, 9.454209, 10.230382], [8.559748, 7.520394, 7.0], [-3.721629, 7.735262, 8.529773], [8.559748, 7.520394, 10.230382], [-5.954607, 10.743419, 7.0], [-4.093792, 10.958288, 8.529773], [-5.954607, 10.743419, 10.230382], [-1.458906, 5.273778, 17.256035], [-3.225548, 6.293749, 15.457709], [-1.458906, 5.273778, 13.659382], [2.078906, 5.273777, 17.256035], [0.310001, 6.289335, 15.457709], [2.078906, 5.273777, 13.659382], [10.916644, 2.211249, 17.25305], [2.073951, 3.234081, 15.457709], [10.916644, 2.211249, 13.662367], [0.31, 2.209942, 17.256035], [-1.453952, 3.234081, 15.457709], [0.31, 2.209942, 13.659382], [5.61219, 5.273778, 17.256035], [3.845548, 6.293749, 15.457709], [5.61219, 5.273778, 13.659382], [9.150002, 5.273777, 17.256035], [7.381097, 6.289335, 15.457709], [9.150002, 5.273777, 13.659382], [3.845548, 2.211249, 17.25305], [9.145047, 3.234081, 15.457709], [3.845548, 2.211249, 13.662367], [7.381096, 2.209942, 17.256035], [5.617144, 3.234081, 15.457709], [7.381096, 2.209942, 13.659382], [-4.994454, 11.397527, 17.256035], [0.31, 0.17, 15.457709], [-4.994454, 11.397527, 13.659382], [-1.456642, 11.397526, 17.256035], [-3.225547, 12.413084, 15.457709], [-1.456642, 11.397526, 13.659382], [7.381096, 8.334998, 17.25305], [-1.461596, 9.35783, 15.457709], [7.381096, 8.334998, 13.662367], [-3.225548, 8.333691, 17.256035], [-4.9895, 9.35783, 15.457709], [-3.225548, 8.333691, 13.659382], [2.076642, 11.397527, 17.256035], [7.381096, 0.17, 15.457709], [2.076642, 11.397527, 13.659382], [5.614454, 11.397526, 17.256035], [3.845549, 12.413084, 15.457709], [5.614454, 11.397526, 13.659382], [0.31, 8.334998, 17.25305], [5.6095, 9.35783, 15.457709], [0.31, 8.334998, 13.662367], [3.845548, 8.333691, 17.256035], [2.081597, 9.35783, 15.457709], [3.845548, 8.333691, 13.659382]]}, "relaxed": {"symbols": ["S", "W", "Se", "S", "W", "Se", "S", "W", "Se", "S", "W", "Se", "S", "W", "Se", "S", "W", "Se", "S", "W", "Se", "S", "W", "Se", "S", "W", "Se", "S", "W", "Se", "S", "W", "Se", "S", "W", "Se", "S", "W", "Se", "S", "W", "Se", "S", "W", "Se", "S", "W", "Se", "S", "W", "Se", "S", "W", "Se", "S", "W", "Se", "Te", "Mo", "Te", "Te", "W", "Te", "Te", "W", "Te", "Te", "W", "Te", "Te", "Mo", "Te", "Te", "W", "Te", "Te", "W", "Te", "Te", "W", "Te", "Te", "Mo", "Te", "Te", "W", "Te", "Te", "W", "Te", "Te", "W", "Te", "Te", "Mo", "Te", "Te", "W", "Te", "Te", "W", "Te", "Te", "W", "Te"], "cell": [[14.142192, 0.0, 0.0], [-7.071095, 12.247498, 0.0], [0.0, 0.0, 24.577231]], "positions": [[9.304377, 1.0746, 7.002279], [11.164142, 1.290714, 8.529671], [9.30369, 1.07454, 10.231854], [8.932224, 4.296782, 7.001506], [10.792341, 4.512043, 8.530883], [8.930791, 4.293593, 10.227757], [6.326006, 2.363574, 7.001554], [8.186761, 2.577632, 8.529288], [6.324029, 2.364501, 10.228252], [3.722233, 0.43027, 7.002331], [5.582391, 0.644993, 8.530751], [3.721491, 0.428833, 10.232431], [5.954943, 5.587157, 7.000983], [7.816486, 5.801055, 8.52859], [5.956778, 5.58823, 10.223543], [3.349492, 3.652449, 7.002184], [5.209793, 3.868244, 8.528799], [3.348731, 3.654714, 10.230776], [0.745149, 1.718558, 7.001065], [2.606337, 1.933759, 8.530194], [0.746209, 1.716831, 10.224594], [5.210004, 12.033455, 7.001161], [-0.000307, -0.000513, 8.527309], [5.20817, 12.03556, 10.225448], [5.582587, 8.809003, 7.002295], [7.443121, 9.023542, 8.530308], [5.583297, 8.810497, 10.232072], [2.977103, 6.875916, 7.002311], [4.838608, 7.091203, 8.530269], [2.977121, 6.874783, 10.231325], [0.371858, 4.942952, 7.002263], [2.232251, 5.157293, 8.530537], [0.372309, 4.941816, 10.23131], [11.908666, 3.008599, 7.002086], [-0.371331, 3.223529, 8.529639], [11.911629, 3.009192, 10.230166], [2.604521, 10.097927, 7.002155], [4.465388, 10.313461, 8.530363], [2.605235, 10.09704, 10.230413], [-0.000107, 8.164951, 7.0], [1.860707, 8.379113, 8.529283], [-0.001909, 8.163841, 10.223013], [-2.605118, 6.231418, 7.002294], [-0.745097, 6.445706, 8.529261], [-2.606939, 6.232464, 10.231215], [-0.371885, 11.387846, 7.001982], [1.489702, 11.602212, 8.530234], [-0.368562, 11.388391, 10.228426], [-2.976269, 9.454171, 7.001965], [-1.116106, 9.669579, 8.5285], [-2.976821, 9.456984, 10.228835], [8.559579, 7.520462, 7.002144], [-3.721039, 7.736241, 8.530395], [8.561571, 7.519674, 10.230486], [-5.955278, 10.742914, 7.001538], [-4.093806, 10.958406, 8.530178], [-5.956743, 10.741431, 10.228614], [-1.45926, 5.274092, 17.577038], [-3.22516, 6.293611, 15.776704], [-1.459349, 5.273186, 13.972426], [2.079391, 5.274072, 17.577016], [0.310395, 6.287932, 15.775893], [2.079932, 5.273917, 13.971337], [10.916597, 2.211182, 17.573653], [2.073798, 3.234694, 15.775592], [10.915661, 2.210127, 13.976564], [0.309999, 2.20945, 17.577216], [-1.454552, 3.234458, 15.776214], [0.307519, 2.212156, 13.977129], [5.611739, 5.274032, 17.577231], [3.844755, 6.293969, 15.776152], [5.609594, 5.272201, 13.978502], [9.150371, 5.274155, 17.577173], [7.381072, 6.28931, 15.775951], [9.151696, 5.276813, 13.974877], [3.845543, 2.211461, 17.573658], [9.144988, 3.234481, 15.775942], [3.846011, 2.209607, 13.97592], [7.381154, 2.209489, 17.577101], [5.617542, 3.233126, 15.775873], [7.383976, 2.20941, 13.974205], [-4.995064, 11.397727, 17.577048], [0.310515, 0.169991, 15.776029], [-4.991744, 11.399498, 13.973679], [-1.456036, 11.397717, 17.57716], [3.845494, 0.165291, 15.777061], [-1.459586, 11.398427, 13.974282], [7.381236, 8.335002, 17.57361], [-1.462803, 9.357975, 15.775962], [7.379432, 8.336447, 13.975779], [-3.225583, 8.333316, 17.577071], [-4.989183, 9.357789, 15.774899], [-3.226224, 8.329696, 13.973631], [2.076142, 11.397905, 17.576986], [7.381043, 0.170041, 15.77574], [2.075093, 11.398669, 13.972395], [5.615028, 11.397976, 17.577229], [10.916292, 0.16459, 15.775753], [5.616279, 11.394297, 13.976626], [0.309952, 8.335064, 17.573915], [5.60898, 9.357267, 15.77671], [0.312143, 8.33595, 13.982303], [3.84547, 8.333171, 17.577067], [2.082732, 9.358576, 15.776066], [3.845805, 8.33394, 13.972055]]}}, "notes_on_the_results": {"warnings": ["One barrier is too near zero for this method to settle the type of alignment."]}, "run_times": ["r²SCAN+rVV10 relaxation of a free sheet in VASP, on 10×10 k-points (3 atoms): 328 s on 16 vCPUs (Intel Xeon).", "r²SCAN and HSE06 bands of a free sheet in VASP, on 18×18 k-points (3 atoms): 591 s on 16 vCPUs (AMD EPYC).", "r²SCAN bands of a free sheet with spin–orbit coupling in VASP, on 36×36 k-points (3 atoms): 524 s on 16 vCPUs (AMD EPYC).", "r²SCAN+rVV10 relaxation of a free sheet in VASP, on 5×5 k-points (12 atoms): 1,601 s on 16 vCPUs (AMD EPYC).", "r²SCAN and HSE06 bands of a free sheet in VASP, on 6×6 k-points (12 atoms): 385 s on 60 vCPUs (Intel Xeon).", "r²SCAN bands of a free sheet with spin–orbit coupling in VASP, on 6×6 k-points (12 atoms): 180 s on 60 vCPUs (Intel Xeon).", "r²SCAN+rVV10 search for the stack's spacing in VASP, on 2×2 k-points (105 atoms): 20,794 s on 60 vCPUs (AMD EPYC).", "r²SCAN+rVV10 relaxation of the stack in VASP, on 2×2 k-points (105 atoms): 21,238 s on 60 vCPUs (AMD EPYC).", "r²SCAN+rVV10 energy and dipole of the stack in VASP, on 2×2 k-points (105 atoms): 3,203 s on 60 vCPUs (Intel Xeon).", "r²SCAN+rVV10 energy and dipole of the stack's lower sheet in VASP, on 2×2 k-points (57 atoms): 7,493 s on 60 vCPUs (AMD EPYC).", "r²SCAN+rVV10 energy and dipole of the stack's upper sheet in VASP, on 2×2 k-points (48 atoms): 587 s on 60 vCPUs (Intel Xeon)."]}